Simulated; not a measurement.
{"formula": "Y6Sc2Ag", "space_group": "P4_2/mnm", "property": "relaxed structure and formation energy", "method": {"name": "r²SCAN", "program": "dft", "known_error": "On alloys and other crystals with few anions or none in our tests, it missed measured formation enthalpies by 0.05 eV per atom and volumes by 1.5% on average. Its competing phases and elements may have used any of our builds. Put on one zero, their energies agreed within 0.13 meV per atom in nine of ten, but about one magnetic run in fifty ended in another state."}, "notes": ["A learned potential took the relaxation's first steps, and DFT finished it. No distortion of lower symmetry was looked for, except any that an order of spins or orbitals brings, so the crystal may be unstable against one.", "The hull is built from a list of measured and predicted phases of these elements, in the same method. Most of those were relaxed by a learned potential and then loosely by DFT, which in a few left the potential's cell as it was.", "In our tests the cohesive energies of 22 transition metals missed by 0.4 eV per atom on average, and a compound carries its elements' errors in proportion.", "The states at the Fermi level are averaged over about 0.1 eV.", "A label such as Y1 counts that element's sites, in the structure's order.", "The formation energy is relative to hcp Y (ferromagnetic in r²SCAN, unlike the real metal; the moments lower that metal by about 40 meV per Y atom), hcp Sc (ferromagnetic in r²SCAN, unlike the real metal; the moments lower that metal by about 40 meV per Sc atom) and fcc Ag.", "Our list of phases has no other structure of this formula, so none was compared.", "r²SCAN can give a metal moments that are too large, or that the real one lacks, and can choose the wrong order."], "structure": {"cell": {"a": 10.011, "c": 5.313}, "sites": [["Y", "4f", 0.3788, 0.3788, 0], ["Y", "8i", 0.0401, 0.3126, 0], ["Sc", "4g", 0.2852, 0.7148, 0], ["Ag", "2a", 0, 0, 0]], "relaxed_in": "r²SCAN", "before_relaxation": {"source": "a calculated one from the Alexandria database", "space_group": "P4_2/mnm", "cell": {"a": 9.97, "c": 5.261}, "sites": [["Y", "4f", 0.3762, 0.3762, 0], ["Y", "8i", 0.0384, 0.3158, 0], ["Sc", "4g", 0.2889, 0.7111, 0], ["Ag", "2a", 0, 0, 0]]}}, "values": {"formation_energy_eV_per_atom": 0.029, "energy_above_hull_meV_per_atom": 102, "cohesive_energy_eV_per_atom": 3.93, "band_gap_eV": 0.0, "states_at_fermi_level_per_eV_per_atom": 1.12, "unenhanced_sommerfeld_coefficient_mJ_per_K2_per_mol_of_atoms": 2.65, "density_g_per_cm3": 4.56, "volume_Å3_per_atom": 29.58, "magnetic_order": "antiferromagnetic", "kind_of_order_is_decided_in_this_method": true, "net_moment_μB_per_formula_unit": 0.0, "dimensions_of_bonding": 3, "is_polar": false, "nearest_neighbours_Å": {"Y–Ag": 3.16, "Y–Sc": 3.27}, "neighbours": {"Y1": "2 Ag at 3.16 Å, 7 Y (1 at 3.43, 2 at 3.45 and 4 at 3.65 Å) and 4 Sc (2 at 3.49 and 2 at 3.53 Å)", "Y2": "1 Ag at 3.16 Å, 3 Sc (1 at 3.27 and 2 at 3.33 Å) and 9 Y at 3.45 to 3.86 Å", "Sc": "10 Y at 3.27 to 3.53 Å", "Ag": "8 Y at 3.16 Å [cube]"}, "lowest_mixture_of_other_formulas": [{"formula": "Y", "share_of_atoms": 0.444}, {"formula": "Y2Ag", "space_group": "Pnma", "share_of_atoms": 0.333, "formation_energy_eV_per_atom": -0.221, "structure_is_by_analogy": true}, {"formula": "Sc", "share_of_atoms": 0.222}], "energy_above_that_mixture_meV_per_atom": 102}, "run_times": {"relaxation_and_ground_state": ["The learned potential PET-MAD, first guess at the structure, which DFT may not use (18 atoms): 9 s on 4 vCPUs (AMD EPYC).", "r²SCAN single point, 3 runs (18 atoms): from 27 s (72 k-points, light settings) to 1.8 min (64 k-points, spin-polarised, light settings) on 4 vCPUs (Intel Xeon), summing to 3.2 min.", "r²SCAN single point, 47 runs (spin-polarised): from 16 s (18 atoms, 72 k-points, light settings) to 7.5 min (36 atoms, 32 k-points, light settings) on 16 vCPUs, summing to 75 min.", "r²SCAN relaxation, 3 runs (18 atoms, 72 k-points, spin-polarised): from 38 s (5 steps) to 5.4 min (6 steps) on 16 vCPUs, summing to 7.1 min.", "r²SCAN single point, 2 runs (36 atoms, spin-polarised, light settings): 3.2 min (32 k-points) and 5.6 min (36 k-points) on 16 vCPUs (Intel Xeon).", "r²SCAN single point with band energies (18 atoms, 160 k-points, bands at 103 k-points, spin-polarised): 1.7 min on 16 vCPUs (Intel Xeon).", "Together these used 25 vCPU-hours."]}}